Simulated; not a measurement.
{"formula": "Ti3GeO7", "space_group": "P2_1/m", "property": "electric field gradients and quadrupole couplings", "method": {"name": "r²SCAN+U (U = 1.4 eV on Ti)", "program": "dft", "known_error": "In our tests on 74 crystals, none a known magnet or with a U, 83 quadrupole couplings lay typically 10% from the measured ones, but small ones can be far off, and in four salts with nearly degenerate d orbitals Fe's Mössbauer splittings were mostly 1.6 to 3 times too large."}, "notes": ["The gradients are for atoms at rest. Vzz is the tensor's principal value of largest size. A coupling is the size of eQVzz/h, for the isotope's tabulated quadrupole moment Q (Stone, IAEA, INDC(NDS)-0833, 2021). A site's number counts its element's sites in the structure's order.", "The remaining notes are on the crystal's structure and ground state.", "In our tests on oxides, the gap in r²SCAN with a U missed measured ones by 0.5 eV on average, and was about as often too wide as too narrow."], "caution": "Some of these results are doubtful; see the notes after them.", "values": {"sites": {"Ti1": {"Vzz_1e21_V_per_m2": 2.68, "asymmetry": 0.93, "Vzz_axis": "at 59° to its shortest bond (to O)", "isotope": "49Ti", "quadrupole_coupling_size_MHz": 16.0, "highest_NQR_line_MHz": 3.11}, "Ti2": {"Vzz_1e21_V_per_m2": -0.98, "asymmetry": 0.57, "Vzz_axis": "along a", "isotope": "49Ti", "quadrupole_coupling_size_MHz": 5.85, "highest_NQR_line_MHz": 1.21}, "Ti3": {"Vzz_1e21_V_per_m2": 1.49, "asymmetry": 0.99, "isotope": "49Ti", "quadrupole_coupling_size_MHz": 8.88, "highest_NQR_line_MHz": 1.7}, "Ge": {"Vzz_1e21_V_per_m2": -25.6, "asymmetry": 0.1, "isotope": "73Ge", "quadrupole_coupling_size_MHz": 121, "highest_NQR_line_MHz": 20.2}, "O1": {"Vzz_1e21_V_per_m2": 1.75, "asymmetry": 0.94, "isotope": "17O", "quadrupole_coupling_size_MHz": 1.08, "highest_NQR_line_MHz": 0.289}, "O2": {"Vzz_1e21_V_per_m2": -3.27, "asymmetry": 0.65, "isotope": "17O", "quadrupole_coupling_size_MHz": 2.03, "highest_NQR_line_MHz": 0.569}, "O3": {"Vzz_1e21_V_per_m2": 4.29, "asymmetry": 0.24, "isotope": "17O", "quadrupole_coupling_size_MHz": 2.66, "highest_NQR_line_MHz": 0.788}, "O4": {"Vzz_1e21_V_per_m2": 1.47, "asymmetry": 0.25, "isotope": "17O", "quadrupole_coupling_size_MHz": 0.911, "highest_NQR_line_MHz": 0.27}, "O5": {"Vzz_1e21_V_per_m2": -1.76, "asymmetry": 0.2, "isotope": "17O", "quadrupole_coupling_size_MHz": 1.09, "highest_NQR_line_MHz": 0.325}, "O6": {"Vzz_1e21_V_per_m2": 1.97, "asymmetry": 0.21, "isotope": "17O", "quadrupole_coupling_size_MHz": 1.22, "highest_NQR_line_MHz": 0.363}, "O7": {"Vzz_1e21_V_per_m2": -2.47, "asymmetry": 0.74, "isotope": "17O", "quadrupole_coupling_size_MHz": 1.53, "highest_NQR_line_MHz": 0.421}}}, "structure": {"cell": {"a": 6.537, "b": 3.753, "c": 10.677, "beta": 96.82}, "sites": [["Ti", "2e", 0.0502, 0.25, 0.3936], ["Ti", "2e", 0.193, 0.25, 0.0642], ["Ti", "2e", 0.7417, 0.25, 0.1603], ["Ge", "2e", 0.4714, 0.25, 0.6206], ["O", "2e", 0.0639, 0.25, 0.2171], ["O", "2e", 0.2438, 0.25, 0.8803], ["O", "2e", 0.3475, 0.25, 0.4555], ["O", "2e", 0.4539, 0.25, 0.1275], ["O", "2e", 0.7451, 0.25, 0.334], ["O", "2e", 0.8565, 0.25, 0.9827], ["O", "2e", 0.9681, 0.25, 0.5738]], "relaxed_in": "r²SCAN+U (U = 1.4 eV on Ti)", "starting_structure": "a guess, made by putting other elements into another crystal's structure, and relaxing or resizing it with learned potentials"}, "ground_state": {"method": "r²SCAN+U", "program": "dft", "energy_above_hull_meV_per_atom": 83, "magnetic_order": "none"}, "notes_on_the_results": {"notes": ["Where the asymmetry is near 1, Vzz's sign and axis say little."]}, "run_times": {"this_property": ["r²SCAN+U single point with electric field gradients (22 atoms, 150 k-points): 10 s on 16 vCPUs (AMD EPYC)."]}}